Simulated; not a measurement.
{"film": "amorphous InGaZnO₄ of low density (4.75 g/cm³)", "defect": "one added H", "method": "Plane-wave PAW DFT in VASP 6.6.1, with the potentials In_d, Ga_d_GW, Zn, O and H, at 450 eV, in a periodic amorphous cell of about 72 metal atoms, made self-consistent at the one k-point (¼, ¼, ¼). Each run begins with a rough one in PBEsol, which in a charged cell gives a BRMIX warning, as it starts from neutral atoms. Every run is a single point at a structure that r²SCAN relaxed in our DFT code, in a cell that a learned potential had quenched. A defect's structure is a minimum from a search about one site. It needn't be the lowest there, nor its charge the stable one. The cell has one defect for about 100 O, and a uniform background cancels any charge. Its O are matched to the perfect film's by the least movement, which also names any vacant site, and a distance from the defect is from the nearest of that site and its H. r²SCAN and LAK are meta-GGAs, and HSE06 is a screened hybrid. A shift is a core electron's binding energy, as XPS sees it, less its element's mean in the perfect cell. An initial-state shift has no hole, and is that of the depth of r²SCAN's 1s level, for the metals too. A shift with the hole comes from the cost in total energy of taking an electron from one atom's O 1s, In 3d, Ga 2p or Zn 2p shell and out of the cell, while the valence electrons relax, without spin, and the atoms and the other core electrons are held. That cost less the 1s level's depth is set against its mean over eight O, or two atoms of that metal, drawn at random from the perfect cell, and the difference is added to the initial-state shift. A defect's cell is aligned with the perfect one on the levels of the half of the atoms that lie furthest from the defect. The atoms described are any hydroxyl's O, the nearest metal to any H on metal and, where electrons are trapped, the nearby metal or pair of metals whose spheres gain most s electrons in r²SCAN. Beside an H, those must also match the metals that hold the electrons in our DFT code. If that leaves no O or no metal, the most changed one is added, which is that within 4 Å whose 1s level the defect moves most, up or down. In, Ga and Zn count as bonded to O within 2.65, 2.35 and 2.5 Å, and to H within 2.45, 2.2 and 2.25, and H to O within 1.3.", "film's_making": "The film is modelled by 8 cubic, periodic and stoichiometric cells of 168 atoms, with no surface and no hydrogen of their own. A learned potential cooled each from a melt, at 10 K/ps from 1,900 to 700 K, in a swollen box that it then released, which left it less dense, with wider voids. r²SCAN relaxed the cells to zero pressure, though a cube keeps a shear stress of about 1 GPa, and aged them: it put a vacancy (neutral, and +2) or a proton at each O, or a hydride beside each metal atom, relaxed, undid that and relaxed again, and kept any form that was over 0.04 eV lower with no O–O or metal–metal bond. A wider search can still find lower ones. A sputtered or ALD film isn't made so, and its structure may differ.", "known_errors": "An initial-state shift can have the wrong sign beside a defect: in our first 450 or so defects, r²SCAN's hole added 0.4 to 1.0 eV at a hydroxyl, and took 0.3 to 1.0 eV from a metal with trapped electrons, 0.2 ± 0.1 from a hydride's metal and 0.1 ± 0.2 from an O beside a vacancy. Beside a charged defect that was alone, with no free carriers, the shifts would be roughly 0.2 eV higher for each positive charge and lower for each negative one, which can be 100% of them, and that isn't added. The few drawn atoms leave the zero of the shifts with a hole unsure by about 0.04 eV, or 8% of a shift of 0.5 eV. In five defects' cells, a cutoff of 600 eV or four k-points moved r²SCAN's shifts by at most 0.01 eV, or 2% of their mean size. Between gases, such shifts were within about 5% of those of PySCF with all electrons, though each metal had only two or three gases. No larger cell was tried, and no second code has repeated a film.", "lab_check": "Against hydroxyls' measured O 1s shifts in eight crystalline hydroxides and oxyhydroxides, r²SCAN's were 14% (0.16 eV) off on average, mostly too small, which passes our bar of 25%. LAK's and HSE06's were 12% off. In amorphous InGaZnO₄, ZnGa₂O₄ and ZnAl₂O₄, seven separations of O 1s from a metal's line, less the same in that metal's own oxide, were 92% (0.23 eV) off in r²SCAN, which misses that bar, though the sources themselves scatter by 0.1 to 0.3 eV. The shifts of metal–metal bonds in GaSe and InSe had the right sign and were 33% too small, but are too few for a test. No shift at a vacancy or a hydride was checked.", "series": "XPS shifts: added H atoms in amorphous InGaZnO₄ of low density (4.75 g/cm³)", "cell": {"name": "cell 8, site 99", "atoms_with_no_defect": "In24 Ga24 Zn24 O96", "side_Å": 13.98, "film's_density_g/cm³": 4.75}, "charge": "+1", "hydrogen_is": "a hydroxyl", "atoms_within_4_Å_of_the_defect_or_described_below,_by_their_numbers_in_this_cell,_xyz_in_Å": "H 168: 0.00 0.00 0.00; O 99: -0.12 0.64 -0.74; O 128: -0.02 -0.62 1.69; O 126: -0.79 -2.13 -0.41; Zn 61: -1.81 -1.23 0.95; Ga 42: -1.82 1.62 -0.66; Ga 38: 0.23 1.05 2.41; O 161: -2.53 0.81 0.81; In 16: 0.97 2.54 -0.71; O 84: 0.48 2.51 1.35; In 6: 1.31 -0.01 -2.66; O 145: 2.12 -1.57 -1.54; In 14: 1.15 -3.09 -0.43; Ga 47: -1.39 -2.24 -2.12; O 133: 0.42 1.91 -2.86; Ga 29: 0.45 -2.08 2.74; O 132: -0.65 -0.92 -3.28; O 166: 2.85 1.17 -1.65; O 78: -1.04 3.33 -0.81; O 167: -2.78 1.18 -2.18; O 121: 1.35 -3.18 1.64; O 130: -1.32 0.99 3.47; Zn 50: -1.24 0.93 -3.57; In 5: 3.82 -0.55 -0.79; O 117: 3.73 -0.63 1.22", "about_this_form": ["The film doesn't go back once this defect is undone, so its changes include a lasting rearrangement."], "atoms": [{"line": "O 1s of atom 99", "is": "a hydroxyl's O", "neighbours_(and_how_many_O_each_metal_has)": "Ga at 1.96 Å (4 O), In at 2.20 Å (6 O), In at 2.49 Å (6 O); H at 0.982 Å", "from_the_defect_Å": 0.98, "in_the_perfect_film": "Ga at 1.86 Å (4 O), In at 2.09 Å (5 O), In at 2.21 Å (6 O)", "moved_from_there_Å": 0.69, "initial-state_shift_in_r²SCAN_eV": 1.13, "of_which_the_change_from_the_perfect_film_eV": 1.37, "shift_with_the_hole_eV": {"r²SCAN": 1.77, "LAK": 1.93, "HSE06": 1.81}}, {"line": "Ga 2p of atom 42", "is": "the most changed metal within 4 Å", "neighbours": "O at 1.82, 1.85, 1.88 and 1.96 Å; nearest metal In at 2.94 Å", "from_the_defect_Å": 2.52, "in_the_perfect_film": "O at 1.84, 1.86, 1.87 and 1.88 Å; nearest metal In at 2.90 Å", "moved_from_there_Å": 0.12, "initial-state_shift_in_r²SCAN_eV": 0.97, "of_which_the_change_from_the_perfect_film_eV": 0.73, "shift_with_the_hole_eV": {"r²SCAN": 0.96, "LAK": 1.01, "HSE06": 1.01}}], "other_atoms_within_4_Å": {"columns": "the atom (and its neighbours), its distance from the defect in Å, its initial-state shift in r²SCAN, and the change in that from the perfect film, in eV", "rows": ["O 128 (Ga2Zn) 1.81 0.44 0.35", "O 126 (InGaZn) 2.31 -0.13 0.19", "Zn 61 (4 O) 2.39 0.43 0.50", "Ga 38 (4 O) 2.64 0.27 0.16", "O 161 (Ga2Zn) 2.78 0.75 0.19", "In 16 (6 O, was 5 O) 2.81 0.72 0.46", "O 84 (InGaZn) 2.89 0.21 0.11", "In 6 (6 O) 2.97 0.26 0.65", "O 145 (In3) 3.05 0.29 0.48", "In 14 (5 O) 3.33 0.01 0.19", "Ga 47 (4 O) 3.39 -0.24 0.18", "O 133 (In2Zn2) 3.46 0.05 0.49", "Ga 29 (4 O) 3.47 0.11 0.13", "O 132 (InGaZn2) 3.47 0.66 0.31", "O 166 (In3Ga, was In2Ga) 3.49 0.62 0.44", "O 78 (InGa2) 3.58 0.70 0.62", "O 167 (In2GaZn) 3.72 0.97 0.25", "O 121 (In2Ga) 3.82 -0.29 0.06", "O 130 (Ga2Zn) 3.84 0.12 0.19", "Zn 50 (4 O) 3.89 0.38 0.26", "In 5 (5 O) 3.94 0.28 0.14", "O 117 (In2Ga) 3.98 -0.31 0.03"]}, "initial-state_shifts_in_r²SCAN_of_the_cell's_95_O_other_than_a_hydroxyl's": {"mean_change_from_the_perfect_film_of_the_13_within_4_Å_eV": 0.28, "greatest_eV": {"here": 0.97, "at_the_same_sites_in_the_perfect_film": 0.72}, "number_over_+0.8_eV": {"here": 2, "at_the_same_sites_in_the_perfect_film": 0}}, "rough_addition_to_the_shifts_beside_the_defect_if_it_were_alone,_with_no_background_or_free_carriers,_as_a_point_charge_in_the_film's_calculated_static_permittivity_eV": 0.3, "mean_seconds_for_one_hole_on_16_vCPUs,_with_the_last_two_starting_from_r²SCAN's_orbitals": {"the start in PBEsol": 416, "r²SCAN": 684, "LAK": 964, "HSE06": 3508}, "run_times": ["r²SCAN ground state, with core levels and field gradients, in VASP, 2 runs (168 to 169 atoms): 868 to 987 s each on 16 vCPUs (AMD EPYC).", "single points with a core hole in r²SCAN, then LAK, then HSE06, in VASP, 2 runs (169 atoms): 5,013 to 6,132 s each on 16 vCPUs (AMD EPYC).", "LAK ground state, with core levels and field gradients, in VASP (169 atoms): 1,263 s on 16 vCPUs (AMD EPYC).", "HSE06 ground state, with core levels and field gradients, in VASP (169 atoms): 3,357 s on 16 vCPUs (Intel Xeon)."]}